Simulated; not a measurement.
{"formula": "HfZrZn4", "space_group": "F-43m", "property": "magnetic moments under pressure", "method": {"name": "r²SCAN, from cells of slightly less and more volume with the shape and atoms relaxed, at 0 K", "program": "dft", "known_error": "In our tests of r²SCAN on three strongly magnetic metals, the net moment's fall with pressure was within 12% of the measured one in two of them, but three times too small in YFe₂, and in 29 crystals whose d ln m/d ln V was 1 or more, another meta-GGA found no magnetic order in half, and typically differed by a factor of two in the rest."}, "notes": ["The values leave out spin–orbit coupling.", "The remaining notes are on the crystal's structure and ground state.", "r²SCAN can give a metal moments that are too large, or that the real one lacks, and can choose the wrong order."], "structure": {"cell": {"a": 7.32}, "sites": [["Hf", "4a", 0, 0, 0], ["Zr", "4c", 0.25, 0.25, 0.25], ["Zn", "16e", 0.625, 0.625, 0.625]], "relaxed_in": "r²SCAN", "starting_structure": "a calculated one from the Alexandria database"}, "values": {"log_moment_slope_with_log_volume": 0.43, "hydrostatic_bulk_modulus_GPa": 118}, "ground_state": {"method": "r²SCAN", "program": "dft", "energy_above_hull_meV_per_atom": 2, "magnetic_order": "ferromagnetic"}, "notes_on_the_results": {"notes": ["With 2% less and more volume (steps of 0.02 in ln V), and the shape and atoms relaxed, in the same magnetic order, the pressure changes by +2.45 and −2.25 GPa, which is a bulk modulus of 118 GPa.", "The integral of the spin density's size, which is 0.38 μB per atom, changes by −0.90% when squeezed and by +0.80% when stretched, so d ln m/d ln V is 0.43. The net moment changes by −0.018 and +0.015 μB per formula unit."]}, "run_times": {"this_property": ["r²SCAN relaxation in a fixed cell, 3 runs (6 atoms, 1,024 k-points, spin-polarised): from 9 s to 12 s (both of those: 1 step) on 16 vCPUs, summing to 30 s."]}}